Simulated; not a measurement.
{"material": "amorphous Ge₇Sb₆Te₈₀Se₇", "family": "selector and phase-change alloys", "design": {"base": "Te", "second": "Se", "second_percent": 7, "third": "Ge", "third_percent": 7, "fourth": "Sb", "fourth_percent": 6}, "nominal_atomic_percent": {"Ge": 7.0, "Sb": 6.0, "Se": 7.0, "Te": 80.0}, "method": "One cell of this glass, which learned potentials quenched from the melt and DFT then relaxed. One cell's values scatter about the glass's. The melts were cooled under a load, which was chosen to bring six trial glasses near their measured densities. So fast a quench leaves more disorder than a real glass has, and the composition may really crystallise or unmix. VASP then calculated the cells in r²SCAN+rVV10 at one k-point, without spin. A cell counts as relaxed if no force is over 0.15 eV/Å. A learned potential proposes how the ions follow a strain or a field, and directions in which it slides are pinned. That can leave one cell's modulus a fifth too high. The moduli are Voigt's averages, an upper bound. Neighbours are counted within 0.4 Å of the sum of their covalent radii but not across four-membered rings, and their means are over the atoms. The mean bond length averages each kind of bond's median. The formation energy is from the elements' crystals and molecules, whose runs had their own cutoff and k-meshes, with no correction. The electrons' responses are plain r²SCAN's. The spectrum is of independent electrons on a finer mesh, with the empty bands raised by HSE06's shift. Tauc's line is fitted where α is 100,000 to 400,000 per cm. The index is at 1550 nm, from that spectrum alone. The index leaves out the defects' absorption, below the Tauc gap or under 0.25 eV in r²SCAN. A nearly gapless cell's index can be a fifth from the others'.", "check_against_measurements": {"summary": "Against measurements on chalcogenide films and glasses, this method's mean error, and its root-mean-square error in a change, were: density 3% low and 4% (32 cases, and 1 with no value); Young's modulus 14% low and 20% (32 cases); index 7% high and 11% (18 cases); dielectric constant κ 4% high and 24% (8 cases, and 2 with no value); Tauc gap 22% low and 29% (27 cases). Over amorphous materials of all sorts, they were 1% high and 2% for 50 bond lengths, and 1% high and 13% for 53 coordination numbers. Between like materials the Tauc gap did no better than predicting no change. There were too few cases to judge dielectric constant κ. No formation energy or thermal conductivity was compared.", "properties": {"density": {"bar": "met", "least_change_taken_as_resolved": "10%"}, "Young's modulus": {"bar": "missed, with an error in a change of 20%, against a bar of 13% and 44% for predicting no change", "least_change_taken_as_resolved": "22%"}, "refractive index": {"bar": "missed, with an error in a change of 11%, against a bar of 3.5% and 22% for predicting no change", "least_change_taken_as_resolved": "13%"}, "mean bond length": {"bar": "missed, with an error in a change of 2.7% among films, against a bar of 2% and 22% for predicting no change", "least_change_taken_as_resolved": "4%"}, "mean coordination number": {"bar": "missed, with an error in a change of 13% (15% among films), against a bar of 10% and 69% for predicting no change", "least_change_taken_as_resolved": "17%"}}, "failed": {"Tauc gap, between like materials": "an error in a change of 29%, against a bar of 9% and 24% for predicting no change"}}, "atoms_in_the_cell": {"Ge": 7, "Sb": 6, "Se": 7, "Te": 80}, "density_g_per_cm3": 5.565, "mean_coordination": 2.32, "mean_bond_length_angstrom": 2.765, "formation_energy_ev_per_atom": 0.07, "failures": ["It gave no elastic constants. The learned potential, which proposes the ions' moves, kept sliding into other minima."], "structure_from_the_learned_potential": {"cubic_cell_side_angstrom": 15.072, "positions_angstrom": {"Ge": [[9.814, 11.519, 0.58], [8.343, 3.91, 3.251], [10.057, 2.877, 0.163], [11.052, 8.314, 1.901], [1.062, 11.03, 3.067], [10.108, 5.364, 6.272], [4.467, 9.465, 4.184]], "Sb": [[0.386, 8.707, 5.367], [10.334, 0.646, 12.383], [11.988, 11.685, 10.185], [4.293, 5.895, 4.504], [5.664, 11.803, 8.324], [2.057, 11.08, 9.81]], "Se": [[0.54, 8.748, 2.652], [10.333, 2.752, 2.528], [8.819, 4.663, 8.13], [8.8, 5.998, 4.394], [3.209, 11.8, 7.558], [5.093, 7.657, 2.759], [0.499, 11.31, 5.346]], "Te": [[3.634, 11.355, 2.588], [14.591, 11.374, 14.522], [9.267, 1.906, 8.621], [5.301, 12.617, 11.057], [12.225, 2.052, 14.046], [14.872, 3.27, 0.861], [8.334, 11.971, 13.525], [6.267, 14.501, 7.273], [11.704, 12.785, 5.372], [0.181, 2.307, 8.287], [5.697, 8.83, 9.436], [11.857, 3.613, 5.44], [6.865, 14.864, 10.538], [5.185, 2.524, 13.563], [9.335, 11.042, 9.348], [12.957, 10.657, 7.64], [6.528, 10.373, 5.511], [6.023, 4.854, 7.827], [11.583, 9.73, 14.863], [11.252, 13.144, 13.045], [8.382, 1.098, 14.365], [11.39, 7.468, 7.238], [13.688, 4.99, 7.995], [4.373, 1.826, 7.585], [3.202, 4.636, 10.638], [10.998, 13.775, 1.144], [2.118, 2.997, 4.438], [13.195, 1.078, 3.386], [3.027, 14.994, 1.898], [5.871, 14.753, 1.641], [9.955, 9.172, 5.548], [9.482, 1.368, 5.895], [6.954, 4.639, 1.202], [0.193, 9.338, 8.464], [7.023, 2.212, 4.716], [11.822, 6.095, 13.124], [1.551, 5.687, 3.868], [14.856, 0.629, 5.536], [9.706, 13.84, 3.671], [9.558, 8.293, 9.902], [14.289, 12.544, 2.09], [8.426, 8.237, 1.772], [1.058, 7.29, 13.596], [4.533, 3.4, 2.954], [8.275, 8.123, 12.486], [2.217, 2.915, 14.438], [5.05, 2.074, 10.653], [2.159, 12.046, 14.019], [14.527, 14.772, 11.805], [2.074, 0.041, 8.216], [5.088, 14.728, 14.027], [6.875, 6.156, 11.089], [6.458, 7.59, 6.981], [2.755, 14.73, 4.675], [2.785, 5.508, 0.261], [13.31, 5.755, 4.254], [5.198, 8.947, 13.678], [3.098, 8.426, 6.139], [14.984, 13.355, 9.487], [12.292, 14.756, 7.181], [3.068, 4.465, 7.803], [8.456, 3.857, 11.66], [3.099, 8.195, 9.987], [10.732, 5.03, 10.753], [1.165, 2.594, 10.97], [2.716, 8.969, 0.005], [14.764, 6.266, 10.197], [8.435, 10.846, 2.705], [10.206, 14.262, 9.064], [12.084, 9.647, 3.9], [14.941, 0.458, 1.335], [9.395, 5.396, 14.746], [5.396, 13.617, 4.76], [1.952, 14.751, 13.122], [12.318, 9.08, 11.275], [5.884, 11.424, 14.865], [12.195, 5.952, 1.742], [4.916, 5.731, 13.437], [14.976, 9.7, 12.074], [14.202, 4.384, 12.156]]}}, "structure_relaxed_by_dft": {"cubic_cell_side_angstrom": 15.299, "positions_angstrom": {"Ge": [[10.067, 11.766, 0.821], [8.515, 4.026, 3.225], [10.31, 3.033, 0.216], [11.289, 8.49, 2.179], [0.943, 11.321, 3.135], [10.148, 5.206, 6.374], [4.293, 9.434, 4.34]], "Sb": [[15.214, 9.041, 5.311], [10.224, 0.601, 12.71], [12.337, 11.876, 10.616], [3.779, 5.852, 4.554], [5.727, 11.768, 8.622], [1.864, 11.028, 10.005]], "Se": [[0.207, 9.113, 2.671], [10.533, 2.83, 2.61], [8.958, 4.863, 8.416], [8.874, 6.014, 4.548], [3.275, 11.704, 7.838], [5.072, 7.573, 3.088], [0.536, 11.637, 5.423]], "Te": [[3.554, 11.304, 2.627], [14.982, 11.661, 14.699], [9.551, 1.952, 9.112], [5.457, 12.763, 11.316], [12.253, 2.087, 14.061], [14.889, 3.594, 0.382], [8.438, 11.941, 14.018], [6.3, 14.437, 7.048], [11.714, 13.136, 5.483], [0.483, 1.835, 8.554], [5.595, 8.844, 9.716], [11.496, 3.042, 5.875], [7.038, 14.991, 10.584], [5.243, 2.422, 13.603], [9.595, 12.035, 9.85], [13.109, 11.09, 7.927], [6.325, 10.507, 5.594], [6.21, 4.944, 8.077], [11.915, 10.008, 0.13], [11.346, 13.409, 13.456], [8.406, 1.438, 14.711], [11.844, 7.082, 7.1], [14.078, 4.768, 8.201], [4.581, 1.397, 7.434], [2.817, 4.89, 10.509], [10.972, 14.179, 1.215], [2.037, 2.685, 4.081], [13.503, 0.845, 3.19], [3.376, 15.15, 1.558], [5.994, 14.278, 1.709], [10.189, 9.067, 5.976], [9.314, 1.426, 6.39], [7.357, 4.998, 1.086], [15.257, 9.491, 8.518], [6.661, 2.561, 4.391], [12.484, 6.226, 13.322], [1.267, 5.454, 3.049], [14.913, 2.135, 5.272], [9.765, 14.283, 3.79], [9.039, 9.337, 10.155], [14.817, 13.034, 1.9], [8.653, 8.546, 1.997], [1.067, 7.261, 13.801], [4.779, 3.679, 2.656], [8.387, 8.68, 12.842], [2.489, 2.93, 14.397], [5.229, 1.726, 10.346], [2.289, 12.175, 13.931], [14.938, 14.824, 12.026], [2.093, 14.862, 8.341], [5.319, 14.958, 14.211], [7.369, 6.397, 11.383], [6.315, 7.605, 7.238], [2.709, 15.003, 4.348], [2.97, 5.551, 15.258], [14.174, 6.017, 4.477], [5.214, 8.979, 13.771], [2.677, 8.343, 6.082], [15.176, 13.527, 9.586], [12.772, 15.04, 7.146], [3.233, 4.406, 7.841], [8.957, 4.168, 12.052], [2.941, 8.231, 10.162], [11.134, 5.458, 11.003], [1.332, 2.428, 11.141], [2.803, 8.934, 0.004], [15.043, 6.228, 10.217], [8.7, 11.171, 2.966], [11.23, 14.949, 9.487], [12.153, 9.885, 4.226], [15.239, 0.896, 1.097], [9.906, 5.668, 15.287], [4.945, 13.217, 4.767], [2.242, 14.808, 12.896], [12.371, 9.173, 11.481], [6.094, 11.177, 0.164], [12.299, 6.06, 2.242], [5.169, 5.88, 13.313], [14.994, 9.692, 12.263], [14.681, 4.574, 12.606]]}}, "run_times": ["melt and quench on a learned NEP in LAMMPS, and an anneal on PET-MAD-S 1.6, 6 runs (100 atoms): 733 to 1,074 s each on 4 vCPUs (AMD EPYC, Intel Xeon).", "r²SCAN+rVV10 relaxation in VASP, 6 runs (100 atoms): 1,076 to 3,139 s each on 16 vCPUs (AMD EPYC, Intel Xeon).", "r²SCAN response to a field in VASP, with no result, 3 runs: 88 to 117 s each on 16 vCPUs (AMD EPYC).", "r²SCAN+rVV10 elastic constants in VASP, 5 runs (100 atoms): 1,076 to 1,765 s each on 16 vCPUs (AMD EPYC, Intel Xeon).", "HSE06 levels in VASP, 4 runs (100 atoms): 162 to 426 s each on 16 vCPUs (AMD EPYC, Intel Xeon).", "r²SCAN optical spectrum in VASP, 4 runs (100 atoms): 495 to 732 s each on 16 vCPUs (AMD EPYC, Intel Xeon).", "r²SCAN response to a field in VASP (100 atoms): 6,788 s on 16 vCPUs (AMD EPYC).", "r²SCAN+rVV10 elastic constants in VASP, with no result: 509 s on 16 vCPUs (AMD EPYC)."]}